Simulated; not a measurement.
{"formula": "Ba6Mn5O16", "space_group": "Cmce", "property": "refractive index and optical absorption", "method": {"name": "r²SCAN+U by independent particles, moved to HSE06's gap, without excitons, local fields, phonons or spin–orbit coupling", "program": "dft", "known_error": "We have no test on magnets, and in our tests on 54 other crystals with direct gaps over 1.2 eV, it missed the refractive index measured below the gap by 3% on average."}, "notes": ["In a magnet one shift for all transitions is crude, and those within an ion's own shell, which colour many such crystals, are missing.", "The onsets share the error of HSE06's gap. In our tests on 44 magnetic insulators of 3d metals, HSE06 missed the measured gap, mostly an edge of absorption, by 0.7 eV on average, and was usually too wide.", "The remaining notes are on the crystal's structure and ground state.", "In our tests on oxides, the gap in r²SCAN with a U missed measured ones by 0.5 eV on average, and was about as often too wide as too narrow.", "r²SCAN+U can choose the wrong magnetic order, or give one to a crystal that really has none."], "caution": "The crystal's structure or ground state is in some doubt; see the notes after the results.", "values": {"refractive_index_at_long_wavelengths": 2.17, "electronic_permittivity": 4.7, "refractive_index_at_589_nm": 2.25, "refractive_index_at_589_nm_by_polarisation": {"along a": 2.19, "along b": 2.28, "along c": 2.28}, "birefringence_at_long_wavelengths": 0.086, "birefringence_at_589_nm": 0.097, "abbe_number": 19, "onset_of_direct_absorption_at_1_per_μm_eV": 3.74, "onset_above_band_gap_eV": 0.03, "onset_of_direct_absorption_at_10_per_μm_eV": 4.08, "direct_absorption_at_589_nm_per_μm": 0, "efficiency_of_an_ideal_solar_cell_0.5_μm_thick_by_direct_absorption_percent": 0.5}, "structure": {"cell": {"a": 5.716, "b": 13.167, "c": 20.071}, "sites": [["Ba", "8f", 0, 0.0838, 0.322], ["Ba", "8f", 0, 0.1239, 0.8363], ["Ba", "8f", 0, 0.1452, 0.5222], ["Mn", "4a", 0, 0, 0], ["Mn", "8f", 0, 0.121, 0.0928], ["Mn", "8f", 0, 0.2543, 0.6885], ["O", "8e", 0.25, 0.2399, 0.25], ["O", "8f", 0, 0.0891, 0.1841], ["O", "8f", 0, 0.1169, 0.684], ["O", "8f", 0, 0.1451, 0.9984], ["O", "16g", 0.2164, 0.2241, 0.1151], ["O", "16g", 0.2232, 0.0183, 0.069]], "relaxed_in": "r²SCAN+U (U = 1.7 eV on Mn)", "starting_structure": "a measured one from the Crystallography Open Database"}, "ground_state": {"method": "r²SCAN+U", "program": "dft", "energy_above_hull_meV_per_atom": 0, "magnetic_order": "antiferromagnetic"}, "notes_on_the_results": {"notes": ["Every transition is moved up by 1.21 eV, which makes the least direct gap 3.71 eV, as in HSE06. That is also its band gap.", "The transition across r²SCAN+U's least direct gap is forbidden or nearly so: its Kane energy 2|p|²/m is under 0.01 eV. The first transition at that point whose mean Kane energy is 1 eV or more lies 0.70 eV higher.", "Some polarisation reaches 1 per μm at 3.72 eV, and at 3.86 eV all of them do, a spread of 0.14 eV. By axis, it is first reached at 3.77 eV along a, 3.86 eV along b and 3.72 eV along c.", "Up to 11 eV, the mean ε₂, smoothed, has peaks of 5.8 at 5.2 eV, 6.3 at 6.7 eV and 3.9 at 7.7 eV.", "The remaining notes are on the crystal's structure and ground state.", "In rougher runs, whose k-points may differ, another magnetic order has nearly the lowest one's energy, and a gap in r²SCAN+U that is about 0.3 eV narrower."]}, "run_times": {"this_property": ["HSE06 single point with band energies (108 atoms, 4 k-points, bands at 1 k-point, spin-polarised): 4.1 min on 32 vCPUs (AMD EPYC).", "r²SCAN+U single point with independent-particle optics, 2 runs (108 atoms, 36 k-points, spin-polarised): 13 min (1 k-point for the optics, 371 empty bands) and 5.5 h (540 empty bands) on 32 vCPUs.", "Together these used 186 vCPU-hours."]}}